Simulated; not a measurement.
{"formula": "La2RuSn4", "space_group": "Amm2", "property": "Bader charges", "method": {"name": "r²SCAN, with Bader's analysis of the density", "program": "our DFT code", "known_error": "In our tests on over 100 crystals, our DFT code's and VASP's mean charges of an element differed by 0.01 e in the median, and by about 0.3 e at most, in perchlorates, where our DFT code's match a calculation with all the electrons."}, "notes": ["Sites are numbered by element in the order of the structure's list, and are given only where an element's atoms differ by 0.05 e or more.", "A Bader charge is not an oxidation state: in a salt it's usually smaller, and in an alloy it also counts how the atoms share the space.", "Our own script averages the atoms' charges, and gives any maximum of the density on a bond between two like atoms of a non-metal or metalloid to those atoms.", "Electrons between the atoms, as in an electride, count as an atom's unless the density has a maximum there.", "The values leave out spin–orbit coupling."], "values": {"mean_charges_e": {"La": 1.43, "Ru": -1.02, "Sn": -0.46}, "charges_of_unlike_sites_e": {"La1": 1.35, "La2": 1.52, "Sn1": -0.2, "Sn2": -0.77, "Sn3": -0.74, "Sn4": -0.14}, "mean_basin_volumes_Å3": {"La": 24.3, "Ru": 22.9, "Sn": 29.5}}, "structure": {"cell": {"a": 4.628, "b": 4.716, "c": 17.349}, "sites": [["La", "2a", 0, 0, 0], ["La", "2b", 0.5, 0, 0.2073], ["Ru", "2a", 0, 0, 0.7969], ["Sn", "2a", 0, 0, 0.3634], ["Sn", "2a", 0, 0, 0.6482], ["Sn", "2b", 0.5, 0, 0.535], ["Sn", "2b", 0.5, 0, 0.8642]], "relaxed_in": "r²SCAN", "starting_structure": "a calculated one from the Materials Project"}, "ground_state": {"method": "r²SCAN", "program": "our DFT code", "energy_above_hull_meV_per_atom": 42, "magnetic_order": "none"}, "notes_on_the_results": {"notes": ["The remaining notes are on the crystal's structure and ground state.", "The crystal lies 42 meV per atom above another structure of this formula, one built by analogy in space group Pnma."]}, "run_times": {"this_property": ["Our DFT code, r²SCAN single point with Bader charges (7 atoms, 512 k-points): 62 s on 4 vCPUs (AMD EPYC)."]}}